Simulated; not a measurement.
{"material": "amorphous SiO₂/largely crystalline HfO₂ with an oxide layer of 50% Sn and 50% Te", "family": "dipole layers between amorphous silica and largely crystalline hafnia", "design": {"dopant": "Sn", "codopant": "Te", "share": 50}, "added_cations_1e14_per_cm2": {"Sn": 3.63, "Te": 3.63}, "method": "Learned potentials made this structure. NEP89 quenched the two films, and PET-MAD relaxed them, and then, with every mass set to 25 u, melted the middle of the stack at 5000 K, held it at 3200 K for 4.5 ps, cooled it to 1400 K in 9 ps and then to 100 K, and relaxed it. r²SCAN at 500 eV (PAW, Γ point, dipole correction) then relaxed it for up to 12 steps, towards 0.12 eV/Å. Atoms tagged 0 stayed where the potentials put them, and those tagged 2 moved as one body. The undoped stacks' and crystalline oxides' values were calculated beforehand in the DFT code, with the same PAW files. A threshold shift is the vacuum step of a blank, which is the same stack with a layer of HfO₂, less this stack's.", "check_against_measurements": "This method missed its check: for six elements, differences between mean shifts were 0.32 V off, where 0.25 was allowed and predicting no change gives 0.44. That supports a large change's direction, and not its size. The other quantities are unchecked. No measured shift was compared for Sn. No measured shift was compared for Te.", "limits": "There is no silicon channel, gate metal or fixed charge, and the layer was put at the interface by hand. The potentials have no explicit long-range electrostatics. PET-MAD's energies favour large dipoles more than r²SCAN's do, so it probably exaggerates differences between layers. The slab's free faces can set its gap. The melt's height is fixed by an assumed volume for each oxide, which the added thickness mostly repeats.", "note": "This is one small glass. Its step scatters from glass to glass by 0.6 to 1.2 V, depending on the layer, so only the mean of many is a prediction. A state's shares are as the DFT code divides it among the atoms, and another division would give other shares.", "zero_of_the_shifts": "The blank only adds HfO₂ to HfO₂, which should shift nothing, yet its vacuum step lies 0.26 ± 0.05 V from that of the stack with no layer, for an unknown cause. So the zero of these shifts is unsure by about that much, and those from the blank were mostly more negative than the measured ones.", "threshold_shift_of_all_cells_V": {"mean": -0.39, "standard_error": 0.078, "cells": 126, "mean_from_the_stack_with_no_layer": -0.134}, "r2SCAN": {"vacuum_step_hafnia_less_silica_eV": -0.705, "slab_gap_eV": 1.561, "highest_filled_state_shares": {"O": 0.95, "Si": 0.0, "Hf": 0.05, "Te": 0.0, "Sn": 0.0}, "lowest_empty_state_shares": {"O": 0.52, "Si": 0.03, "Hf": 0.0, "Te": 0.07, "Sn": 0.37}, "threshold_shift_V": -0.991, "largest_force_left_eV_per_angstrom": 0.633, "dopants": {"Sn": {"effective_coordination_number": 4.37, "oxygen_bond_angstrom": 1.986, "share_of_its_oxygens_on_Si": 0.44, "share_of_its_oxygens_on_Hf": 0.33}, "Te": {"effective_coordination_number": 3.28, "oxygen_bond_angstrom": 1.922, "share_of_its_oxygens_on_Si": 0.08, "share_of_its_oxygens_on_Hf": 0.42}}, "Si_O_Si_bridges": 42, "oxygens_on_one_Si": 12, "O_O_bonds": 0}, "structure_from_the_learned_potentials": {"cell_angstrom": [10.5, 10.5, 30.0], "elements": "O O O O O Si Si O O O O O O O Si O O Si O O O Si Si Si Si O O Si O O O Si O Si O O O O O O O Si O O O Si O Si O O Si Si O O Si O Si O O Si Si O O O Si O Si O O Si O Si O O O O Hf Hf O Hf Hf O O O O O O O O Hf O O Hf Hf O Hf O Hf Hf O O O Hf O Hf Hf O Hf O Hf O O O O Hf O Hf Hf O Hf O Hf O Hf O O O O O O O O O O O O O O O Hf Hf Hf O O O O Te O O Sn O O O O Te O O O Te O Sn O O Sn Te O O Sn", "tags": "000100001100000111100001011101001111100100100110101111101101001110011110211212212211111222212122211111211222112122121222111211122212112221212112111111111111111111111111", "positions_angstrom": [[8.595, 2.858, 5.334], [7.49, 2.323, 7.644], [4.572, 2.184, 7.928], [5.345, 6.005, 11.028], [8.938, 7.068, 8.585], [7.246, 3.088, 6.235], [4.482, 1.883, 6.339], [7.182, 4.684, 6.517], [5.083, 5.923, 13.689], [5.211, 0.119, 9.326], [0.291, 10.341, 7.998], [3.583, 8.041, 5.882], [9.866, 8.601, 6.292], [5.073, 6.066, 6.446], [10.054, 2.414, 5.936], [10.201, 5.742, 13.543], [4.177, 7.349, 15.707], [5.348, 1.756, 9.351], [4.275, 2.311, 10.398], [5.875, 2.416, 5.655], [7.478, 7.368, 6.483], [3.532, 6.531, 6.486], [8.811, 2.454, 8.566], [5.903, 7.09, 9.971], [6.568, 6.095, 7.02], [8.984, 4.118, 9.175], [2.904, 10.166, 10.539], [3.287, 3.305, 11.131], [2.935, 6.519, 8.006], [2.914, 4.625, 10.231], [10.207, 0.818, 5.598], [3.209, 9.513, 6.469], [2.5, 5.757, 14.357], [10.19, 9.421, 11.743], [0.82, 0.018, 12.186], [2.083, 2.234, 11.485], [9.109, 1.184, 9.522], [2.65, 5.409, 5.672], [6.499, 6.269, 8.641], [6.759, 2.274, 9.958], [4.184, 0.282, 6.094], [2.167, 3.931, 6.213], [0.753, 5.769, 9.232], [8.343, 9.506, 8.111], [10.048, 2.59, 7.546], [9.628, 5.695, 9.408], [3.496, 7.966, 13.232], [9.527, 10.202, 9.008], [9.319, 5.938, 10.992], [0.786, 3.398, 5.51], [3.785, 6.719, 14.24], [2.311, 0.611, 11.746], [10.15, 9.303, 10.147], [4.652, 8.111, 9.723], [9.566, 6.68, 12.429], [2.064, 4.099, 7.847], [3.98, 9.566, 9.447], [3.351, 0.541, 12.983], [1.741, 9.798, 5.874], [9.995, 3.86, 17.134], [8.673, 8.107, 7.316], [3.147, 9.31, 8.072], [0.088, 7.949, 12.238], [8.655, 2.999, 16.764], [7.412, 8.592, 12.103], [3.262, 2.797, 5.808], [2.335, 5.307, 8.918], [7.077, 8.03, 10.605], [6.712, 4.266, 12.384], [5.334, 5.038, 12.348], [6.116, 9.174, 12.82], [0.245, 10.005, 6.408], [3.942, 2.691, 24.6], [6.198, 5.925, 17.273], [10.325, 2.753, 20.916], [1.5, 2.691, 24.66], [8.832, 0.939, 20.541], [2.649, 4.44, 24.235], [9.15, 7.94, 22.646], [0.904, 9.731, 19.392], [0.061, 6.189, 23.136], [9.19, 9.695, 24.596], [5.003, 6.305, 20.878], [10.118, 7.933, 19.09], [10.328, 6.057, 20.922], [5.026, 9.613, 20.99], [6.959, 9.603, 17.329], [9.19, 2.694, 24.598], [6.748, 2.692, 24.653], [2.648, 0.94, 24.234], [6.429, 0.942, 22.835], [7.8, 6.094, 20.869], [7.895, 4.442, 24.227], [3.484, 4.471, 20.522], [1.5, 9.688, 24.659], [0.063, 2.692, 23.13], [9.152, 0.948, 22.642], [1.072, 2.55, 19.222], [3.596, 0.917, 20.538], [7.742, 9.7, 20.698], [2.533, 2.668, 20.745], [10.231, 9.688, 21.051], [2.649, 7.939, 24.236], [1.73, 6.685, 16.994], [1.007, 6.251, 19.233], [5.311, 6.192, 23.126], [6.425, 4.442, 22.836], [7.896, 7.941, 24.228], [4.942, 0.91, 19.098], [6.255, 2.604, 19.395], [3.902, 0.942, 22.648], [7.435, 1.018, 19.041], [6.749, 6.193, 24.652], [3.942, 9.694, 24.606], [8.748, 7.902, 20.547], [3.9, 7.946, 22.649], [3.634, 8.042, 20.506], [7.898, 0.942, 24.226], [1.177, 0.941, 22.844], [0.064, 9.69, 23.129], [5.859, 2.822, 17.35], [8.874, 4.376, 20.536], [7.104, 7.83, 19.245], [5.311, 2.692, 23.127], [4.773, 4.501, 18.963], [2.484, 6.278, 20.714], [2.195, 0.871, 19.01], [1.175, 4.443, 22.849], [1.502, 6.19, 24.666], [3.945, 6.192, 24.602], [10.19, 0.888, 19.075], [6.75, 9.693, 24.654], [4.494, 8.465, 18.604], [8.707, 10.274, 15.332], [9.147, 4.448, 22.643], [3.898, 4.446, 22.646], [9.19, 6.191, 24.607], [7.771, 2.66, 20.911], [1.177, 7.936, 22.847], [6.267, 9.766, 19.196], [5.311, 9.693, 23.13], [3.031, 8.234, 17.113], [6.421, 4.014, 15.208], [6.427, 7.943, 22.837], [8.116, 7.326, 12.877], [9.967, 4.468, 18.715], [5.158, 4.463, 16.685], [1.999, 4.455, 19.088], [2.138, 8.004, 19.037], [0.777, 6.245, 15.163], [5.014, 2.736, 21.01], [0.736, 2.844, 17.223], [1.142, 9.503, 17.268], [8.621, 9.738, 12.114], [7.242, 9.147, 15.572], [10.068, 5.121, 16.174], [2.441, 9.691, 20.844], [2.762, 9.579, 15.423], [0.789, 9.936, 15.465], [7.371, 4.32, 19.136], [7.996, 2.916, 11.749], [4.059, 4.003, 12.356], [5.634, 10.238, 15.203], [4.368, 9.606, 13.824], [7.394, 2.344, 15.489], [0.255, 8.218, 14.977], [8.281, 2.433, 13.846], [6.323, 6.015, 19.334]]}, "structure_after_r2SCAN": {"cell_angstrom": [10.5, 10.5, 30.0], "elements": "O O O O O Si Si O O O O O O O Si O O Si O O O Si Si Si Si O O Si O O O Si O Si O O O O O O O Si O O O Si O Si O O Si Si O O Si O Si O O Si Si O O O Si O Si O O Si O Si O O O O Hf Hf O Hf Hf O O O O O O O O Hf O O Hf Hf O Hf O Hf Hf O O O Hf O Hf Hf O Hf O Hf O O O O Hf O Hf Hf O Hf O Hf O Hf O O O O O O O O O O O O O O O Hf Hf Hf O O O O Te O O Sn O O O O Te O O O Te O Sn O O Sn Te O O Sn", "tags": "000100001100000111100001011101001111100100100110101111101101001110011110211212212211111222212122211111211222112122121222111211122212112221212112111111111111111111111111", "positions_angstrom": [[8.595, 2.858, 5.334], [7.49, 2.323, 7.644], [4.572, 2.184, 7.928], [5.336, 5.913, 10.972], [8.938, 7.068, 8.585], [7.246, 3.088, 6.235], [4.482, 1.883, 6.339], [7.182, 4.684, 6.517], [5.111, 5.829, 13.641], [5.159, 0.038, 9.334], [0.291, 10.341, 7.998], [3.583, 8.041, 5.882], [9.866, 8.601, 6.292], [5.073, 6.066, 6.446], [10.054, 2.414, 5.936], [10.128, 5.614, 13.552], [4.154, 7.12, 15.68], [5.214, 1.648, 9.328], [4.204, 2.229, 10.399], [5.875, 2.416, 5.655], [7.478, 7.368, 6.483], [3.532, 6.531, 6.486], [8.811, 2.454, 8.566], [5.883, 7.054, 9.967], [6.568, 6.095, 7.02], [8.952, 4.08, 9.19], [2.855, 10.102, 10.561], [3.216, 3.242, 11.135], [2.935, 6.519, 8.006], [2.879, 4.563, 10.231], [10.207, 0.818, 5.598], [3.209, 9.513, 6.469], [2.509, 5.506, 14.263], [10.134, 9.352, 11.768], [0.774, -0.064, 12.221], [2.056, 2.154, 11.55], [9.068, 1.188, 9.545], [2.65, 5.409, 5.672], [6.499, 6.269, 8.641], [6.663, 2.125, 9.993], [4.184, 0.282, 6.094], [2.167, 3.931, 6.213], [0.743, 5.746, 9.23], [8.343, 9.506, 8.111], [10.048, 2.59, 7.546], [9.611, 5.672, 9.415], [3.42, 7.793, 13.24], [9.527, 10.202, 9.008], [9.298, 5.908, 10.989], [0.786, 3.398, 5.51], [3.756, 6.526, 14.217], [2.264, 0.516, 11.803], [10.12, 9.309, 10.165], [4.597, 8.042, 9.756], [9.516, 6.595, 12.454], [2.064, 4.099, 7.847], [3.919, 9.483, 9.479], [3.32, 0.397, 13.022], [1.741, 9.798, 5.874], [9.923, 3.384, 17.136], [8.673, 8.107, 7.316], [3.147, 9.31, 8.072], [0.022, 7.882, 12.265], [8.471, 2.806, 16.594], [7.354, 8.514, 12.129], [3.262, 2.797, 5.808], [2.335, 5.307, 8.918], [7.043, 7.985, 10.612], [6.737, 4.202, 12.286], [5.326, 4.984, 12.299], [6.02, 9.087, 12.794], [0.245, 10.005, 6.408], [3.816, 2.024, 24.667], [5.737, 5.315, 17.401], [10.181, 2.131, 20.928], [1.374, 2.023, 24.728], [8.719, 0.278, 20.605], [2.524, 3.773, 24.302], [9.024, 7.272, 22.713], [0.808, 9.071, 19.488], [-0.065, 5.522, 23.203], [9.065, 9.028, 24.663], [4.862, 5.569, 20.835], [10.038, 7.294, 19.152], [10.207, 5.4, 20.978], [4.906, 8.952, 21.047], [6.561, 8.916, 17.332], [9.064, 2.027, 24.666], [6.623, 2.025, 24.72], [2.523, 0.273, 24.301], [6.304, 0.275, 22.902], [7.678, 5.463, 20.932], [7.77, 3.774, 24.294], [3.347, 3.772, 20.587], [1.374, 9.021, 24.726], [-0.063, 2.025, 23.197], [9.026, 0.281, 22.71], [0.936, 1.879, 19.273], [3.478, 0.273, 20.62], [7.621, 9.046, 20.773], [2.373, 2.016, 20.827], [10.104, 9.022, 21.109], [2.523, 7.272, 24.303], [1.8, 6.196, 16.934], [0.893, 5.611, 19.34], [5.185, 5.525, 23.193], [6.3, 3.775, 22.904], [7.77, 7.274, 24.295], [4.836, 0.282, 19.172], [6.147, 1.931, 19.491], [3.776, 0.275, 22.716], [7.339, 0.352, 19.074], [6.624, 5.525, 24.719], [3.817, 9.027, 24.673], [8.665, 7.271, 20.62], [3.775, 7.279, 22.716], [3.503, 7.38, 20.594], [7.773, 0.275, 24.293], [1.052, 0.274, 22.912], [-0.061, 9.022, 23.196], [5.884, 2.144, 17.3], [8.751, 3.747, 20.598], [7.07, 7.198, 19.249], [5.186, 2.025, 23.194], [4.604, 3.532, 18.934], [2.362, 5.599, 20.792], [2.095, 0.243, 19.081], [1.05, 3.775, 22.916], [1.376, 5.522, 24.734], [3.819, 5.525, 24.67], [10.086, 0.216, 19.143], [6.624, 9.026, 24.721], [4.404, 7.825, 18.721], [8.482, 10.043, 15.655], [9.021, 3.781, 22.711], [3.772, 3.779, 22.713], [9.065, 5.524, 24.675], [7.636, 2.015, 20.946], [1.052, 7.269, 22.914], [6.152, 9.117, 19.287], [5.185, 9.026, 23.198], [3.009, 7.755, 17.211], [6.05, 3.485, 15.256], [6.301, 7.276, 22.904], [8.057, 7.239, 12.886], [9.818, 3.974, 18.706], [4.815, 3.767, 16.905], [1.877, 3.802, 19.117], [2.045, 7.35, 19.099], [0.789, 5.889, 15.166], [4.882, 2.082, 21.079], [0.486, 2.185, 17.271], [1.147, 8.95, 17.36], [8.559, 9.669, 12.136], [7.082, 8.84, 15.592], [10.242, 4.591, 16.15], [2.323, 9.039, 20.917], [2.754, 9.348, 15.518], [0.819, 9.578, 15.631], [7.215, 3.697, 19.178], [7.169, 2.378, 11.886], [4.107, 3.886, 12.311], [5.564, 10.066, 15.228], [4.272, 9.418, 13.89], [7.094, 1.94, 15.655], [0.294, 7.898, 15.035], [7.621, 1.66, 13.557], [6.249, 5.421, 19.391]]}, "run_times": ["melt and quench of 2 cells with the learned potential PET-MAD, 64 runs (168 atoms): 2,907 to 5,144 s each on 4 vCPUs (AMD EPYC).", "r²SCAN relaxation, 128 runs (168 atoms): 144 to 926 s each on 16 vCPUs (AMD EPYC, Intel Xeon).", "HSE06 single point, 4 runs (168 atoms): 432 to 620 s each on 16 vCPUs (AMD EPYC)."]}